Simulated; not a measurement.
{"formula": "RuP4", "space_group": "P2_1/c", "property": "pair of antisites", "of": {"defect": "P and Ru on each other's sites", "charge": 0}, "method": {"name": "r²SCAN supercell, relaxed in a fixed cell", "program": "dft", "known_error": "It wasn't checked against measurement; in our tests larger cells changed it by up to 0.52 eV, and may change it by more where the two atoms aren't neighbours or leave their sites."}, "notes": ["Two nearby atoms of unlike elements, from among P and Ru, were exchanged in a supercell of 80 atoms that repeats every 10.8 Å, and all atoms were relaxed in the fixed cell.", "Only the neutral defect was calculated, though in a crystal with a gap a charged one may cost less.", "An element's sites are numbered in the order in which the structure lists them."], "caution": "The crystal's structure or ground state is in some doubt; see the notes after the results.", "values": {"energy_to_exchange_two_nearby_atoms_eV": 4.02}, "structure": {"cell": {"a": 4.703, "b": 4.691, "c": 7.122, "beta": 99.49}, "sites": [["Ru", "2a", 0, 0, 0], ["P", "4e", 0.2151, 0.1911, 0.7485], ["P", "4e", 0.3797, 0.6493, 0.0888]], "relaxed_in": "r²SCAN", "starting_structure": "a calculated one from the Materials Project"}, "ground_state": {"method": "r²SCAN", "program": "dft", "energy_above_hull_meV_per_atom": 17, "magnetic_order": "none"}, "notes_on_the_results": {"notes": ["The cheapest pair is P1–Ru (2.38 Å), whose exchange takes 4.02 eV.", "The mean distance to the atoms that were nearest to each site goes from 2.28 to 2.43 Å with Ru on P1's site (1 Ru and 3 P, which end at 2.15 to 2.85 Å) and from 2.40 to 2.52 Å with P on Ru's site (5 P and 1 Ru, which end at 2.15 to 3.08 Å). Those atoms are each site's nearest before the swap, and needn't be so afterwards. The distances that shorten by 0.4 Å or more, to under 3.6 Å, are 1 P–Ru from 3.10 to 2.43 Å, 1 P–Ru from 3.38 to 2.59 Å, 1 P–P from 3.74 to 3.24 Å and 1 P–P from 4.22 to 3.59 Å. In all, 1 P and 1 Ru move by 0.8 to 0.9 Å.", "The crystal's gap in r²SCAN is 0.96 eV, and the swap leaves 2.0 electrons in it, about 0.5 eV above the valence band.", "One Ru lies 6.6 Å away, about as far as the supercell reaches, yet its bond to one P, which is 4.3 Å from the defect, goes from 2.43 to 2.32 Å. So the distortion may be that of the defect and its copies together, and a lone one's may differ. A learned potential (PET-OMat) gave DFT its first guesses, and found no other low minimum by pushing the atoms around this pair, leaving aside any in which it goes back. Also relaxed: P2–Ru (2.43 Å), 0.44 eV higher; P1–Ru (2.37 Å), 1.30 eV higher. The relaxation kept any symmetry that the pair has, which may be all that stops its atoms from going back.", "The remaining notes are on the crystal's structure and ground state.", "The crystal lies 17 meV per atom above another structure of this formula, a measured one (COD 1534314) in space group P-1.", "At its size, the gap in r²SCAN is typically 20 to 40% too narrow, by our tests, and can be under half the real one."]}, "run_times": {"this_property": ["The learned potential PET-OMat, relaxations of a supercell with an antisite pair, 2 runs (80 atoms): 34 s (2 defect positions) and 41 s (1 defect position) on 16 vCPUs.", "r²SCAN relaxation in a fixed cell, 3 runs (80 atoms, 12 k-points): from 48 s (5 steps) to 2.5 min (8 steps) on 16 vCPUs, summing to 5.7 min.", "r²SCAN single point, 5 runs (80 atoms): from 70 s (36 k-points) to 2.8 min (12 k-points, spin-polarised) on 16 vCPUs (Intel Xeon), summing to 8.3 min.", "r²SCAN single point, 2 runs (10 atoms): 6 s (96 k-points) and 13 s (288 k-points) on 4 vCPUs (Intel Xeon).", "r²SCAN relaxation in a fixed cell, 2 runs (80 atoms, 12 k-points): 68 s (5 steps) and 2.1 min (6 steps) on 16 vCPUs (Intel Xeon).", "r²SCAN single point, 2 runs (80 atoms, 12 k-points, spin-polarised): 4.5 to 5.0 min each on 4 vCPUs (Intel Xeon).", "r²SCAN single point (80 atoms, 36 k-points): 1.7 min on 16 vCPUs (Intel Xeon).", "Together these used 6.0 vCPU-hours.", "Its runs, timed or not, include those on the perfect crystal."]}}